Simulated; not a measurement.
{"formula": "V6WMo", "space_group": "Amm2", "property": "relaxed structure and formation energy", "method": {"name": "r²SCAN", "program": "dft", "known_error": "On magnetic metals in our tests, it missed measured formation enthalpies by 0.08 eV per atom and volumes by 2% on average. Its competing phases and elements may have used any of our builds. Put on one zero, their energies agreed within 0.13 meV per atom in nine of ten, but about one magnetic run in fifty ended in another state."}, "notes": ["A learned potential took the relaxation's first steps, and DFT finished it. No distortion of lower symmetry was looked for, except any that an order of spins or orbitals brings, so the crystal may be unstable against one.", "The values with spin–orbit coupling rest on a further run, with no atom moved and the spins started along c. All the others leave it out.", "The hull is built from a list of measured and predicted phases of these elements, in the same method. Most of those were relaxed by a learned potential and then loosely by DFT, which in a few left the potential's cell as it was.", "In our tests the cohesive energies of 22 transition metals missed by 0.4 eV per atom on average, and a compound carries its elements' errors in proportion.", "The states at the Fermi level are averaged over about 0.1 eV.", "A label such as V1 counts that element's sites, in the structure's order.", "The formation energy is relative to bcc V, bcc W and bcc Mo."], "caution": "Some of these results are doubtful; see the notes after them.", "structure": {"cell": {"a": 4.302, "b": 6.065, "c": 8.538}, "sites": [["V", "2a", 0, 0, 0], ["V", "2b", 0.5, 0, 0.2397], ["V", "4d", 0, 0.2483, 0.7431], ["V", "4e", 0.5, 0.2496, 0.9942], ["W", "2a", 0, 0, 0.4894], ["Mo", "2b", 0.5, 0, 0.7464]], "relaxed_in": "r²SCAN", "before_relaxation": {"source": "a calculated one from the Alexandria database", "space_group": "Amm2", "cell": {"a": 4.299, "b": 6.108, "c": 8.597}, "sites": [["V", "2a", 0, 0, 0], ["V", "2b", 0.5, 0, 0.2407], ["V", "4d", 0, 0.2496, 0.7436], ["V", "4e", 0.5, 0.2482, 0.9945], ["W", "2a", 0, 0, 0.4901], ["Mo", "2b", 0.5, 0, 0.7467]]}}, "values": {"formation_energy_eV_per_atom": -0.061, "energy_above_hull_meV_per_atom": 8, "cohesive_energy_eV_per_atom": 5.26, "band_gap_eV": 0.0, "states_at_fermi_level_per_eV_per_atom": 1.1, "unenhanced_sommerfeld_coefficient_mJ_per_K2_per_mol_of_atoms": 2.58, "density_g_per_cm3": 8.73, "volume_Å3_per_atom": 13.92, "magnetic_order": "antiferromagnetic", "kind_of_order_is_decided_in_this_method": true, "net_moment_μB_per_formula_unit": 0.0, "formation_energy_with_spin_orbit_eV_per_atom": -0.058, "band_gap_with_spin_orbit_eV": 0.0, "states_at_fermi_level_with_spin_orbit_per_eV_per_atom": 1.1, "dimensions_of_bonding": 3, "is_polar": true, "nearest_neighbours_Å": {"V–V": 2.58, "V–Mo": 2.6, "V–W": 2.6}, "neighbours": {"V1": "10 V at 2.58 to 2.97 Å, 2 W at 3.03 Å and 2 Mo at 3.05 Å", "V2": "10 V at 2.59 to 2.97 Å, 2 W at 3.03 Å and 2 Mo at 3.03 Å", "V3": "10 V (4 at 2.58 to 2.66 and 6 at 3.01 to 3.05 Å), 2 W at 2.60 and 2.64 Å and 2 Mo at 2.63 Å", "V4": "10 V (4 at 2.59 to 2.65 and 6 at 3.02 to 3.04 Å), 2 Mo at 2.60 and 2.64 Å and 2 W at 2.63 Å", "W": "12 V (8 at 2.60 to 2.64 and 4 at 3.03 Å) and 2 Mo at 3.07 Å", "Mo": "12 V (8 at 2.60 to 2.64 and 4 at 3.03 to 3.05 Å) and 2 W at 3.07 Å"}, "lowest_mixture_of_other_formulas": [{"formula": "V14Mo", "space_group": "P-1", "share_of_atoms": 0.555, "formation_energy_eV_per_atom": -0.04, "structure_is_from": "our own calculations"}, {"formula": "V4W5", "space_group": "C2/m", "share_of_atoms": 0.225, "formation_energy_eV_per_atom": -0.09, "structure_is_from": "OQMD"}, {"formula": "V3Mo2", "space_group": "R-3m", "share_of_atoms": 0.22, "formation_energy_eV_per_atom": -0.121, "structure_is_by_analogy": true}], "energy_above_that_mixture_meV_per_atom": 8}, "notes_on_the_results": {"notes": ["Another structure of this formula, one from OQMD in space group P4/mmm, lies 3 meV per atom above the crystal, which counts as a tie, and has nearly the same volume.", "DFT often gives a metal weak moments that the real one lacks, so this one's may not be real."]}, "run_times": {"relaxation_and_ground_state": ["The learned potential PET-OMat, first guess at the structure, which DFT may not use (8 atoms): 9 s on 4 vCPUs (AMD EPYC).", "r²SCAN single point, 11 runs: from 18 s (8 atoms, 256 k-points, light settings) to 3.3 min (16 atoms, 128 k-points, spin-polarised, light settings) on 4 vCPUs (Intel Xeon), summing to 12 min.", "r²SCAN single point, 8 runs (spin-polarised): from 14 s (8 atoms, 768 k-points) to 50 s (16 atoms, 128 k-points, light settings) on 16 vCPUs (AMD EPYC), summing to 3.4 min.", "r²SCAN relaxation, 4 runs (spin-polarised): from 21 s to 48 s (both of those: 8 atoms, 768 k-points, 5 steps) on 16 vCPUs, summing to 2.0 min.", "r²SCAN single point (8 atoms, 256 k-points, spin-polarised, light settings): 4.1 min on 4 vCPUs (Intel Xeon).", "r²SCAN single point with band energies (16 atoms, 384 k-points, bands at 205 k-points, spin-polarised): 50 s on 16 vCPUs (AMD EPYC).", "r²SCAN single point with density of states (16 atoms, 108 k-points, 864-point k-mesh for the density of states, spin-polarised): 24 s on 16 vCPUs (AMD EPYC).", "r²SCAN+SOC single point with density of states (16 atoms, 108 k-points, 864-point k-mesh for the density of states): 78 s on 16 vCPUs (AMD EPYC).", "Together these used 3.2 vCPU-hours."]}}